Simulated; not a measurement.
{"formula": "Na3Hg2", "space_group": "P4_2/mnm", "property": "Bader charges", "method": {"name": "r²SCAN, with Bader's analysis of the density", "program": "our DFT code", "known_error": "In our tests on over 100 crystals, our DFT code's and VASP's mean charges of an element differed by 0.01 e in the median, and by about 0.3 e at most, in perchlorates, where our DFT code's match a calculation with all the electrons."}, "notes": ["Sites are numbered by element in the order of the structure's list, and are given only where an element's atoms differ by 0.05 e or more.", "A Bader charge is not an oxidation state: in a salt it's usually smaller, and in an alloy it also counts how the atoms share the space.", "Our own script averages the atoms' charges, and gives any maximum of the density on a bond between two like atoms of a non-metal or metalloid to those atoms.", "Electrons between the atoms, as in an electride, count as an atom's unless the density has a maximum there.", "The values leave out spin–orbit coupling."], "caution": "The crystal's structure or ground state is in some doubt; see the notes after the results.", "structure": {"cell": {"a": 8.447, "c": 7.703}, "sites": [["Na", "4d", 0, 0.5, 0.25], ["Na", "4f", 0.1408, 0.1408, 0], ["Na", "4g", 0.2949, 0.7051, 0], ["Hg", "8j", 0.3739, 0.3739, 0.1914]], "relaxed_in": "r²SCAN", "starting_structure": "a measured one from the Crystallography Open Database"}, "values": {"mean_charges_e": {"Na": 0.74, "Hg": -1.11}, "charges_of_unlike_sites_e": {"Na1": 0.7, "Na2": 0.77, "Na3": 0.76}, "mean_basin_volumes_Å3": {"Na": 12.3, "Hg": 50.2}}, "ground_state": {"method": "r²SCAN", "program": "our DFT code", "energy_above_hull_meV_per_atom": 0, "magnetic_order": "none"}, "notes_on_the_results": {"notes": ["The remaining notes are on the crystal's structure and ground state.", "Learned potentials relaxed some other structures of this formula and put them higher, and DFT didn't calculate them, so one may still be lower."]}, "run_times": {"this_property": ["Our DFT code, r²SCAN single point with Bader charges (20 atoms, 160 k-points): 19 s on 16 vCPUs (AMD EPYC)."]}}